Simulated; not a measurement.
{"material": "amorphous As₁₉Si₁₈Sb₅Se₅₈", "family": "infrared chalcogenide glasses", "design": {"base": "Se", "second": "Sb", "second_percent": 5, "third": "As", "third_percent": 19, "fourth": "Si", "fourth_percent": 18}, "nominal_atomic_percent": {"As": 19.0, "Sb": 5.0, "Se": 58.0, "Si": 18.0}, "method": "One cell of this glass, which learned potentials quenched from the melt and DFT then relaxed. One cell's values scatter about the glass's. The melts were cooled under a load, which was chosen to bring six trial glasses near their measured densities. So fast a quench leaves more disorder than a real glass has, and the composition may really crystallise or unmix. VASP then calculated the cells in r²SCAN+rVV10 at one k-point, without spin. A cell counts as relaxed if no force is over 0.15 eV/Å. A learned potential proposes how the ions follow a strain or a field, and directions in which it slides are pinned. That can leave one cell's modulus a fifth too high. The moduli are Voigt's averages, an upper bound. Neighbours are counted within 0.4 Å of the sum of their covalent radii but not across four-membered rings, and their means are over the atoms. The mean bond length averages each kind of bond's median. The formation energy is from the elements' crystals and molecules, whose runs had their own cutoff and k-meshes, with no correction. The electrons' responses are plain r²SCAN's. The spectrum is of independent electrons on a finer mesh, with the empty bands raised by HSE06's shift. Tauc's line is fitted where α is 100,000 to 400,000 per cm. The index is at 1550 nm, from that spectrum alone. The index leaves out the defects' absorption, below the Tauc gap or under 0.25 eV in r²SCAN. A nearly gapless cell's index can be a fifth from the others'.", "check_against_measurements": {"summary": "Against measurements on chalcogenide films and glasses, this method's mean error, and its root-mean-square error in a change, were: density 3% low and 4% (32 cases, and 1 with no value); Young's modulus 14% low and 20% (32 cases); index 7% high and 11% (18 cases); dielectric constant κ 4% high and 24% (8 cases, and 2 with no value); Tauc gap 22% low and 29% (27 cases). Over amorphous materials of all sorts, they were 1% high and 2% for 50 bond lengths, and 1% high and 13% for 53 coordination numbers. Between like materials the Tauc gap did no better than predicting no change. There were too few cases to judge dielectric constant κ. No formation energy or thermal conductivity was compared.", "properties": {"density": {"bar": "met", "least_change_taken_as_resolved": "10%"}, "Young's modulus": {"bar": "missed, with an error in a change of 20%, against a bar of 13% and 44% for predicting no change", "least_change_taken_as_resolved": "22%"}, "refractive index": {"bar": "missed, with an error in a change of 11%, against a bar of 3.5% and 22% for predicting no change", "least_change_taken_as_resolved": "13%"}, "mean bond length": {"bar": "missed, with an error in a change of 2.7% among films, against a bar of 2% and 22% for predicting no change", "least_change_taken_as_resolved": "4%"}, "mean coordination number": {"bar": "missed, with an error in a change of 13% (15% among films), against a bar of 10% and 69% for predicting no change", "least_change_taken_as_resolved": "17%"}}, "failed": {"Tauc gap, between like materials": "an error in a change of 29%, against a bar of 9% and 24% for predicting no change"}}, "atoms_in_the_cell": {"As": 19, "Sb": 5, "Se": 58, "Si": 18}, "density_g_per_cm3": 3.875, "youngs_modulus_gpa": 11.279, "mean_coordination": 2.6, "mean_bond_length_angstrom": 2.384, "formation_energy_ev_per_atom": -0.241, "static_dielectric_constant": 7.65, "refractive_index": 2.444, "tauc_gap_ev": 1.975, "bulk_modulus_gpa": 11.448, "shear_modulus_gpa": 4.222, "electronic_dielectric_constant": 5.783, "hse06_gap_between_levels_at_gamma_ev": 1.965, "failures": [], "structure_from_the_learned_potential": {"cubic_cell_side_angstrom": 14.465, "positions_angstrom": {"As": [[7.687, 5.309, 3.471], [2.34, 1.473, 10.16], [0.055, 2.245, 9.467], [10.151, 3.703, 6.278], [6.595, 4.454, 0.267], [5.94, 9.096, 9.545], [10.552, 3.064, 3.902], [1.294, 14.418, 6.779], [4.134, 8.855, 7.824], [12.606, 7.025, 7.736], [12.175, 5.472, 13.449], [9.264, 1.106, 9.292], [1.708, 14.192, 11.862], [0.11, 5.952, 10.809], [6.369, 6.919, 0.568], [9.028, 12.326, 8.735], [13.955, 9.149, 7.314], [7.899, 4.61, 5.886], [9.503, 9.751, 10.035]], "Sb": [[12.872, 12.425, 12.095], [7.822, 4.674, 12.345], [5.331, 4.313, 10.921], [3.485, 1.714, 0.513], [9.385, 13.756, 4.875]], "Se": [[0.373, 4.253, 1.639], [3.998, 10.746, 14.439], [10.551, 13.659, 10.026], [8.561, 2.224, 12.788], [4.702, 9.882, 3.508], [3.345, 1.888, 4.339], [0.832, 4.516, 9.059], [6.514, 5.68, 8.991], [10.719, 7.754, 10.745], [2.526, 11.441, 5.914], [2.298, 8.647, 11.877], [0.016, 8.67, 5.034], [13.466, 5.519, 6.037], [12.425, 4.926, 11.137], [13.824, 9.835, 10.578], [4.352, 4.001, 14.004], [10.891, 5.385, 3.203], [5.202, 5.128, 3.656], [7.873, 10.583, 1.624], [3.768, 3.91, 6.989], [10.481, 13.185, 2.542], [13.167, 7.685, 13.681], [10.957, 9.292, 2.597], [2.921, 13.242, 2.601], [13.698, 12.385, 4.392], [0.253, 11.54, 13.782], [8.022, 8.814, 8.348], [3.038, 6.947, 8.863], [6.973, 2.414, 5.429], [3.134, 0.241, 8.274], [5.541, 11.488, 9.277], [0.209, 2.046, 7.106], [5.547, 7.546, 12.828], [2.959, 7.549, 1.06], [7.258, 13.591, 12.096], [5.781, 0.994, 1.591], [11.539, 2.645, 0.827], [11.928, 10.491, 7.174], [11.425, 14.059, 13.562], [1.094, 10.464, 2.3], [8.779, 7.169, 0.256], [7.816, 7.675, 3.93], [7.926, 10.178, 11.786], [5.85, 1.955, 9.963], [11.391, 14.205, 6.474], [3.799, 14.404, 13.097], [2.355, 12.144, 10.736], [7.797, 14.272, 7.871], [5.072, 7.441, 6.096], [8.984, 11.223, 5.184], [1.48, 5.192, 12.69], [12.838, 2.439, 4.339], [14.224, 0.466, 1.6], [11.134, 10.712, 12.933], [10.626, 7.543, 6.404], [14.377, 12.957, 8.141], [14.247, 2.202, 12.856], [5.647, 13.304, 4.797]], "Si": [[12.224, 8.933, 12.021], [8.853, 8.565, 2.053], [3.195, 9.679, 1.839], [4.546, 0.22, 3.325], [4.933, 3.377, 5.088], [13.41, 2.531, 2.16], [12.859, 12.469, 6.516], [11.276, 5.607, 5.449], [4.667, 5.882, 7.685], [3.72, 8.636, 13.649], [1.138, 10.621, 11.923], [14.258, 4.277, 13.877], [7.4, 12.001, 10.487], [9.635, 11.144, 2.98], [7.661, 1.109, 11.037], [12.893, 1.072, 14.317], [0.796, 10.729, 4.554], [3.925, 11.924, 4.178]]}}, "structure_relaxed_by_dft": {"cubic_cell_side_angstrom": 14.503, "positions_angstrom": {"As": [[7.702, 5.314, 3.496], [2.35, 1.404, 10.154], [0.074, 2.214, 9.417], [10.194, 3.687, 6.219], [6.622, 4.462, 0.235], [5.935, 9.114, 9.618], [10.581, 3.158, 3.825], [1.315, 14.43, 6.75], [4.104, 8.883, 7.885], [12.676, 7.112, 7.859], [12.268, 5.464, 13.49], [9.292, 1.061, 9.29], [1.645, 14.19, 11.895], [0.155, 5.951, 10.844], [6.348, 6.923, 0.566], [9.082, 12.249, 8.777], [14.013, 9.263, 7.387], [7.919, 4.64, 5.909], [9.51, 9.717, 10.107]], "Sb": [[12.904, 12.452, 12.093], [7.767, 4.665, 12.308], [5.287, 4.242, 10.877], [3.472, 1.714, 0.477], [9.426, 13.815, 4.874]], "Se": [[0.435, 4.253, 1.634], [3.963, 10.798, 14.449], [10.626, 13.653, 10.004], [8.441, 2.22, 12.816], [4.717, 9.963, 3.487], [3.344, 1.925, 4.354], [0.886, 4.496, 9.101], [6.507, 5.686, 9.047], [10.712, 7.718, 10.86], [2.552, 11.482, 5.934], [2.278, 8.655, 11.916], [0.002, 8.714, 5.104], [13.495, 5.575, 6.157], [12.529, 4.9, 11.178], [13.847, 9.837, 10.594], [4.362, 4.016, 14.043], [10.951, 5.514, 3.246], [5.225, 5.144, 3.677], [7.898, 10.6, 1.632], [3.761, 3.931, 7.008], [10.521, 13.186, 2.549], [13.28, 7.691, 13.669], [10.957, 9.279, 2.629], [2.893, 13.321, 2.621], [13.749, 12.432, 4.454], [0.208, 11.521, 13.824], [8.0, 8.841, 8.392], [3.034, 6.963, 8.943], [6.966, 2.436, 5.51], [3.165, 0.203, 8.273], [5.558, 11.511, 9.325], [0.301, 2.061, 7.049], [5.524, 7.557, 12.867], [2.961, 7.609, 1.081], [7.278, 13.618, 12.116], [5.764, 1.028, 1.574], [11.647, 2.676, 0.754], [11.956, 10.558, 7.248], [11.515, 14.109, 13.584], [1.092, 10.53, 2.334], [8.757, 7.189, 0.24], [7.773, 7.695, 3.91], [7.927, 10.166, 11.854], [5.925, 1.942, 9.823], [11.439, 14.259, 6.467], [3.787, 0.007, 13.04], [2.337, 12.145, 10.797], [7.789, 14.196, 7.945], [5.014, 7.474, 6.133], [8.988, 11.289, 5.195], [1.558, 5.241, 12.748], [12.865, 2.513, 4.312], [14.301, 0.471, 1.592], [11.168, 10.734, 12.931], [10.648, 7.535, 6.556], [14.43, 13.032, 8.171], [14.386, 2.206, 12.871], [5.639, 13.398, 4.807]], "Si": [[12.252, 8.939, 12.056], [8.855, 8.572, 2.055], [3.185, 9.75, 1.84], [4.535, 0.261, 3.319], [4.935, 3.4, 5.119], [13.483, 2.545, 2.136], [12.893, 12.523, 6.571], [11.321, 5.654, 5.507], [4.655, 5.902, 7.73], [3.706, 8.671, 13.687], [1.108, 10.619, 11.97], [14.373, 4.286, 13.904], [7.438, 11.994, 10.535], [9.653, 11.155, 2.999], [7.665, 1.08, 11.011], [13.0, 1.073, 14.313], [0.803, 10.758, 4.6], [3.927, 12.002, 4.178]]}}, "run_times": ["melt and quench on a learned NEP in LAMMPS, and an anneal on PET-MAD-S 1.6, 6 runs (100 atoms): 795 to 1,270 s each on 4 vCPUs (AMD EPYC, Intel Xeon).", "r²SCAN+rVV10 relaxation in VASP, 6 runs (100 atoms): 306 to 1,248 s each on 16 vCPUs (AMD EPYC, Intel Xeon).", "r²SCAN response to a field in VASP, 4 runs (100 atoms): 903 to 1,948 s each on 16 vCPUs (AMD EPYC, Intel Xeon).", "r²SCAN+rVV10 force constants in VASP, 4 runs (100 atoms): 436 to 678 s each on 16 vCPUs (AMD EPYC, Intel Xeon).", "r²SCAN+rVV10 elastic constants in VASP, 6 runs (100 atoms): 679 to 5,101 s each on 16 vCPUs (AMD EPYC, Intel Xeon).", "HSE06 levels in VASP, 4 runs (100 atoms): 177 to 421 s each on 16 vCPUs (AMD EPYC, Intel Xeon).", "r²SCAN optical spectrum in VASP, 4 runs (100 atoms): 433 to 628 s each on 16 vCPUs (AMD EPYC, Intel Xeon)."]}